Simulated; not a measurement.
{"formula": "Pd3P2S8", "space_group": "P-3m1", "property": "each d shell's own U and V, and the gap and moments with them", "method": {"name": "linear response for U and V, starting from the crystal as relaxed in r²SCAN+rVV10", "program": "dft", "settings": {"element": "Pd"}, "run_in": "PBEsol+U+V", "as_run": ["The DFT code calculated U and V by linear response in PBEsol, without spin and with no atom moved, and repeated that until they were self-consistent."], "by_quantity": ["band gap: PBEsol with its own U and V"], "in_general": "U, the repulsion within a d shell, and V, that with the ligands' p shells, come from their occupations' response to shifted levels, self-consistently in PBEsol, on the ground state's structure and magnetic order. A U belongs to its functional and orbitals, here the 2+ ions'. Gaps missed measured ones by 0.7 eV on average. A 3d oxide's valence top can be falsely O p, as in LiCoO₂. The DFT code calculates the states, their responses and each U and V. Our own scripts take means, gaps and orbitals' shares from its outputs, and the middle of any V that it gives only as a range.", "caveats": ["U and V are calculated, but the orbitals on which they act were chosen here partly for giving gaps nearer to some measured ones, perhaps including this crystal's."]}, "notes": ["The DFT code calculated U and V by linear response in PBEsol, without spin and with no atom moved, and repeated that until they were self-consistent."], "values": {"mean_U_by_linear_response_in_eV": 7.56, "mean_V_to_the_ligands_by_linear_response_in_eV": 0.47, "band_gap_by_PBEsol+U+V_in_eV": 2.12, "largest_moment_of_an_atom_by_PBEsol+U+V_in_μB": 0, "d_share_of_the_valence-band_top_by_PBEsol+U+V_in_%": 5}, "structure": {"cell": {"a": 6.882, "c": 7.242}, "sites": [["Pd", "3e", 0.5, 0, 0], ["P", "2d", "1/3", "2/3", 0.3333], ["S", "2d", "1/3", "2/3", 0.5972], ["S", "6i", 0.1794, 0.8206, 0.1872]], "relaxed_in": "r²SCAN+rVV10", "starting_structure": "a measured one from the Crystallography Open Database"}, "notes_on_the_results": {"notes": ["U: Pd 7.56 eV. V: Pd–S 0.47 eV at 2.35 Å.", "Raising the d levels of one Pd atom drives electrons out of its shell at 0.178 per eV with the potential held, and at 0.0772 once the other electrons have responded. U is roughly the difference of those two rates' reciprocals.", "Occupations of the natural d orbitals, out of 1: Pd, 8.97 electrons, 0.97 × 4, 0.61 of each spin.", "Band gap: U and V give 2.12 eV, the same U alone gives 1.97 eV, and plain PBEsol gives 1.43 eV.", "Within 0.3 eV of the k-mesh's band edges, the valence band is 90% S p and 5% Pd d, and the conduction band 49% S p, 35% Pd d and 4% P p. Here d is counted on the 2+ ions' orbitals."]}, "run_times": {"this_calculation": ["PBEsol+U+V self-consistent Hubbard parameters by DFPT with ground states and bands (13 atoms, 2×2×2 k-mesh, 9-point q-mesh): 88 s on 16 vCPUs (AMD EPYC)."]}}